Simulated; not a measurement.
{"formula": "Sr3Sc2O6", "space_group": "I4/mmm", "property": "point defect", "of": {"defect": "N on O's site", "site": ["O", "4e", 0, 0, 0.3013]}, "method": {"name": "r²SCAN supercell at one k-point, searched from several starting structures in PBEsol, relaxed in VASP, given its energies by single points in our DFT code, corrected for its size, and set against HSE06's band edges", "program": "VASP 6.6.1 for the supercells' structures, with our DFT code for their energies, our DFT code for the band edges and the permittivity, and pydefect 0.10.1 for the correction", "known_error": "Twenty-four acceptors' levels were 0.26 eV from measured ones on average, and mostly too deep; formation energies were 0.5 eV off for Schottky and Frenkel pairs, nearly all in halides, and a like calculation of neutral oxygen vacancies was 0.8 eV off. All those tests but the oxygen vacancies' had VASP's energies for the supercells, and not our DFT code's. The cells weren't relaxed again in our DFT code, which would usually change the energies only slightly. A capture's relaxation and emission peak are more sensitive to that."}, "notes": ["The remaining notes are on the crystal's structure and ground state.", "The gap in r²SCAN is typically 20 to 30% too narrow, by our tests."], "caution": "Some of these results are doubtful; see the notes after them.", "values": {"host_band_gap_eV": 4.04, "stable_charges": null, "transition_levels": [{"charges": "+2/0", "above_valence_band_eV": null, "below_conduction_band_eV": null}, {"charges": "0/-1", "above_valence_band_eV": null, "below_conduction_band_eV": null}], "formation_energy_with_fermi_level_at_valence_band_top_eV": {"+2": -0.14, "+1": null, "0": 2.24, "-1": 3.84}, "formation_energy_with_fermi_level_in_mid_gap_eV": 1.81, "growth_for_these_energies": {"favours_the_defect": "most", "chemical_potentials_from_elements_at_0_K_eV": {"N": -1.03, "O": -4.31}, "in_equilibrium_with": ["the phases into which the crystal would decompose, in its place", "N₂ gas at 1000 K and 1 bar", "solid SrO from the Materials Project", "solid SrSc₂O₄ from the Materials Project", "solid ScN from the Materials Project"]}, "unpaired_electrons": {"+2": 1, "0": 1, "-1": 0}, "capture_of_a_carrier": {"charge_before": 0, "captures": "electron", "zero_phonon_line_eV": 2.45, "relaxation_energy_eV": null, "mean_phonon_energy_meV": null, "huang_rhys_factor": null, "classical_barrier_to_nonradiative_capture_eV": null, "emission_peak_if_radiative_eV": null, "emission_width_at_300_K_eV": null}}, "structure": {"cell": {"a": 4.056, "c": 20.066}, "sites": [["Sr", "2a", 0, 0, 0], ["Sr", "4e", 0, 0, 0.1811], ["Sc", "4e", 0, 0, 0.3986], ["O", "4e", 0, 0, 0.3013], ["O", "8g", 0, 0.5, 0.0826]], "relaxed_in": "r²SCAN", "starting_structure": "a calculated one, made by putting other elements into a structure from the Materials Project or the Crystallography Open Database and relaxing it with the learned potential PET-OMat"}, "ground_state": {"method": "r²SCAN", "program": "our DFT code", "energy_above_hull_meV_per_atom": 35, "magnetic_order": "none"}, "notes_on_the_results": {"notes": ["Charges from +3 to −1 were calculated, in a supercell of 99 atoms whose images lie 12.2 Å apart. There, at one mean-value k-point, away from Γ, VASP relaxed 17 defect structures with PBEsol, and then, with r²SCAN, the best at each charge that the defect held. A relaxation stops, often at its first step in the second functional, once it is predicted to gain under 4 meV more in the first or 8 meV in the second, and that gain is counted. One that runs out of steps may have up to 50 meV left. The size correction (after Kumagai and Oba) uses a static permittivity of 14 to 30 by axis. Of two sites it is on the one that is lowest at a charge of −1, by 0.17 eV in PBEsol. Its other charges were started only there, and on another site its levels may differ.", "Aligned by the mean electrostatic potential, HSE06's valence-band top lies 0.74 eV below r²SCAN's, and its conduction-band bottom 0.31 eV above r²SCAN's, whose gap is 3.00 eV with the supercell's settings. Unless it is said below, a deep level stays put while those edges move, so its depth changes by that edge's shift.", "The formation energies and levels are from single points in our DFT code with r²SCAN, at the same k-point, on the structures that VASP relaxed: the perfect cell's and the defect's at charges of +3, +2, +1, 0 and −1. The elements' energies are our DFT code's too, as the chemical potentials are. The structures, the spins, the orbitals that decide which states count and the relaxation that follows a capture are VASP's. So are r²SCAN's own gap and band edges above, and the energy by which the perfect crystal traps a carrier, which therefore compares only roughly with the energies here.", "A charge between +2 and 0 may be stable too.", "At a charge of −1, it has 1 Sc at 1.98 Å and 1 Sr at 2.45 Å, where O had 1 Sc at 1.95 Å and 1 Sr at 2.41 Å. At a charge of 0, with one unpaired electron and 79% of the atoms' spin on one N, it has 1 Sc at 2.06 Å and 1 Sr at 2.48 Å, where O had 1 Sc at 1.95 Å and 1 Sr at 2.41 Å. At a charge of +2, with one unpaired electron and 87% of the atoms' spin on one N and one O, it has 1 O at 1.39 Å and 1 Sc at 2.14 Å, where O had 1 Sc at 1.95 Å and 1 Sr at 2.41 Å (of which 1 Sr is now 2.66 Å away), and lies 0.9 Å off the site, and one O atom has moved 1.3 Å towards the defect's site.", "These energies put the crystal 35 meV per atom above its competing phases of other formulas, so it is taken as level with them, which narrows the chemical potentials' range or fixes them.", "At a charge of 0 the defect can capture an electron from the conduction-band bottom, which frees 2.45 eV. The energy that the atoms then give to phonons is too sensitive to the small forces that were left on the initial structure, so it isn't given, and nor is what follows from it. Any error in HSE06's gap passes into these energies. The electron is taken from its band's edge, though by this method it first traps itself in this crystal, by perhaps 0.25 eV, which would lower the zero-phonon line by as much.", "N₂ and O₂ are taken as no richer than at 1000 K and 1 bar, and all else is at 0 K. With the Fermi level near enough to the valence-band top, or less than 0.21 eV below the conduction-band bottom, its energy is below zero, so it would form until it had pushed the Fermi level back.", "Only the nearest neighbours are listed, so longer bonds may be left out. HSE06 often makes so wide a gap too narrow, by a few tenths of an eV or, in the widest, by over 2 eV, so levels may lie further from one edge or both than is given, and one just inside the true gap may be missed. The edges' error also passes into the formation energies of charged states, and of those with a shallow or localised carrier.", "With two or more holes, this defect may have a lower structure than the search found, since the atoms around it can then bond or move in more ways than were tried. So the values that this is likeliest to change aren't given, and the others are for the structures that were found."]}, "run_times": {"this_property": ["Our DFT code, r²SCAN single point (11 atoms, 64 k-points): 7 s on 4 vCPUs (AMD EPYC).", "Our DFT code, HSE06 single point with band energies (11 atoms, 49 k-points, bands at 2 k-points): 30 s on 16 vCPUs (AMD EPYC).", "Our DFT code, r²SCAN single point with band energies (11 atoms, 147 k-points, bands at 4 k-points): 10 s on 4 vCPUs (AMD EPYC).", "Our DFT code, r²SCAN DFPT Γ-point phonons, permittivity and Born charges with their ground state (11 atoms, 64 k-points, further k-points of its own for the field's response): 15 s on 16 vCPUs (AMD EPYC).", "pydefect, finite-size charge corrections, 20 runs: 2 to 4 s each on 4 vCPUs, summing to 46 s.", "Our DFT code, r²SCAN single point, 6 runs (99 atoms, 1 k-point): from 2.0 min to 4.8 min (spin-polarised) on 4 vCPUs (Intel Xeon), summing to 18 min.", "Its runs, timed or not, include those on the perfect crystal, and any on an element, but not those behind its hull of competing phases."]}}